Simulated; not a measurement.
{"formula": "AgAu4Sn", "space_group": "C2/m", "property": "Mössbauer parameters", "of": {"nucleus": "119Sn"}, "method": {"name": "r²SCAN", "program": "dft", "known_error": "In our tests its isomer shifts missed 27 measured ones by 0.12 mm/s on average, and its splittings were typically a quarter off, and too large for tin(II)."}, "notes": ["The parameters are for atoms at rest. Velocities are for the γ ray of 23.87 keV. The splitting has the sign of eQVzz, for the excited level's tabulated quadrupole moment Q of −132 mb (Stone, IAEA, INDC(NDS)-0833, 2021).", "The isomer shift is against CaSnO₃ or SnO₂, from the density at the nucleus by a straight line that is fitted to the measured shifts of 27 sites. How well it ranks similar crystals hasn't been tested.", "Spin–orbit coupling is left out, which can move the gradients at and beside Au and Sn. In our tests it moved some heavy elements' by next to nothing, and Bi's in Bi₂Se₃ by over half."], "structure": {"cell": {"a": 5.058, "b": 8.977, "c": 5.091, "beta": 107.57}, "sites": [["Ag", "2a", 0, 0, 0], ["Au", "4g", 0, 0.3326, 0], ["Au", "4h", 0, 0.1645, 0.5], ["Sn", "2d", 0, 0.5, 0.5]], "relaxed_in": "r²SCAN", "starting_structure": "a calculated one from the Alexandria database"}, "values": {"sites": {"Sn": {"isomer_shift_mm_per_s": 2.21, "quadrupole_splitting_mm_per_s": 0.29, "Vzz_1e21_V_per_m2": -3.28, "asymmetry": 0.57, "Vzz_axis": "towards a neighbouring Ag"}}}, "ground_state": {"method": "r²SCAN", "program": "dft", "energy_above_hull_meV_per_atom": 53, "magnetic_order": "none"}, "notes_on_the_results": {"notes": ["At Sn, a coarser mesh of k-points changes the quadrupole splitting by 0.02 mm/s.", "By Löwdin's projections, Sn's valence shell holds 1.68 s and 2.97 p electrons, of which the p orbital along the axis of Vzz holds 1.01 electrons, and the two across it 0.98 each on average. These counts move charge from anions to cations, so they compare only between sites with like neighbours, and to about 0.03 electron. In our tests an imbalance of under 0.2 electron followed the gradient poorly. In a few test crystals an s electron was worth about +3.6 mm/s of shift, and a p electron −0.4."]}, "run_times": {"this_property": ["r²SCAN single point with electric field gradients, 2 runs (6 atoms): 19 s (1,760 k-points) and 37 s (16×16×16 k-mesh) on 16 vCPUs (AMD EPYC).", "r²SCAN single point (6 atoms, 864 k-points): 45 s on 4 vCPUs (AMD EPYC).", "Together these used 18 vCPU-minutes."]}}